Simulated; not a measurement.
{"series": "Adatoms on Mo(110) with Cr in a quarter of its top layer", "what_changes": "the adatom", "about": "These values are gathered from the members' own records, and the series may have further members that aren't given here. A pair of members is compared in the methods that have both. The methods disagree on it if two put it in opposite orders, each by more than any stated margin, and it's otherwise too close to tell if one is within that margin. Signs are counted likewise. A percentage is null where the mean size is within the margin. Agreement between methods doesn't show that they're right.", "quantities": [{"quantity": "barrier for hopping, in the easiest direction, in eV", "methods_and_checks": ["Plane-wave PAW in the DFT code. Sites and paths were searched on a learned potential that was corrected to each member's first method, and were converged in every semilocal one, while any hybrid's values are single points. A barrier for hopping is the highest saddle on the lowest route that was found from the adatom's lowest site to a copy of it, less that site's energy. On flat faces, mostly of metals, r²SCAN+rVV10's barriers have a median error of 26% against 87 measurements, which misses our mark of 20%. No strained, capped, alloyed or partly covered metal was among them."], "members": [{"member": "Co", "note": "Its own record lists a doubt.", "PBEsol": 0.805, "r²SCAN+rVV10": 0.399, "RPBE": 0.572}, {"member": "Cu", "PBEsol": 0.47, "r²SCAN+rVV10": 0.317, "RPBE": 0.316}, {"member": "Mo", "PBEsol": 1.151, "r²SCAN+rVV10": 0.823, "RPBE": 0.96}, {"member": "Ru", "PBEsol": 1.118, "r²SCAN+rVV10": 0.674, "RPBE": 0.861}, {"member": "W", "PBEsol": 1.309, "r²SCAN+rVV10": 0.984, "RPBE": 1.106}], "agreement": {"margin": 0.02, "all methods": {"on_each_member's_sign": {"agree": 5, "disagree": 0}, "on_each_pair's_order": {"agree": 10, "disagree": 0}}, "r²SCAN+rVV10 against PBEsol": {"on_each_member's_sign": {"agree": 5, "disagree": 0}, "on_each_pair's_order": {"agree": 10, "disagree": 0}, "mean_difference": -0.331, "mean_absolute_difference_as_percent_of_the_mean_size": 34.1, "mean_absolute_difference_in_changes_between_members_as_percent_of_their_mean_size": 32.8}, "RPBE against PBEsol": {"on_each_member's_sign": {"agree": 5, "disagree": 0}, "on_each_pair's_order": {"agree": 10, "disagree": 0}, "mean_difference": -0.208, "mean_absolute_difference_as_percent_of_the_mean_size": 21.4, "mean_absolute_difference_in_changes_between_members_as_percent_of_their_mean_size": 12.3}}}, {"quantity": "barrier for exchange with a surface atom, in eV", "methods_and_checks": ["Plane-wave PAW in the DFT code. Sites and paths were searched on a learned potential that was corrected to each member's first method, and were converged in every semilocal one, while any hybrid's values are single points. In an exchange the adatom takes a surface atom's place, and that atom becomes the adatom. On flat faces, mostly of metals, r²SCAN+rVV10's barriers have a median error of 26% against 87 measurements, which misses our mark of 20%. No strained, capped, alloyed or partly covered metal was among them."], "members": [{"member": "Co", "note": "Its own record lists a doubt.", "PBEsol": 1.103, "r²SCAN+rVV10": 1.81, "RPBE": 1.422}, {"member": "Mo", "PBEsol": 1.605, "r²SCAN+rVV10": 2.058, "RPBE": 1.833}, {"member": "Ru", "PBEsol": 1.65, "r²SCAN+rVV10": 2.127, "RPBE": 1.939}, {"member": "W", "PBEsol": 1.632, "r²SCAN+rVV10": 2.1, "RPBE": 1.872}], "agreement": {"margin": 0.02, "all methods": {"on_each_member's_sign": {"agree": 4, "disagree": 0}, "on_each_pair's_order": {"agree": 5, "disagree": 0, "too_close_to_tell": 1}}, "r²SCAN+rVV10 against PBEsol": {"on_each_member's_sign": {"agree": 4, "disagree": 0}, "on_each_pair's_order": {"agree": 5, "disagree": 0, "too_close_to_tell": 1}, "mean_difference": 0.526, "mean_absolute_difference_as_percent_of_the_mean_size": 35.1, "mean_absolute_difference_in_changes_between_members_as_percent_of_their_mean_size": 46.2}, "RPBE against PBEsol": {"on_each_member's_sign": {"agree": 4, "disagree": 0}, "on_each_pair's_order": {"agree": 5, "disagree": 0, "too_close_to_tell": 1}, "mean_difference": 0.269, "mean_absolute_difference_as_percent_of_the_mean_size": 18.0, "mean_absolute_difference_in_changes_between_members_as_percent_of_their_mean_size": 19.3}}}, {"quantity": "adsorption energy, in eV", "methods_and_checks": ["Plane-wave PAW in the DFT code. Sites and paths were searched on a learned potential that was corrected to each member's first method, and were converged in every semilocal one, while any hybrid's values are single points. An adsorption energy is from the clean slab and the free atom, and is negative where the atom binds. Against 26 measured adsorption energies of metal atoms, nearly all on metals, r²SCAN+rVV10's median error is 26% (0.53 eV; always guessing the measured median gives 15%), and it binds too strongly in 21. That misses our mark of 10%."], "members": [{"member": "Co", "note": "Its own record lists a doubt.", "PBEsol": -5.406, "r²SCAN+rVV10": -4.217, "RPBE": -4.04}, {"member": "Cu", "PBEsol": -3.869, "r²SCAN+rVV10": -3.776, "RPBE": -3.014}, {"member": "Mo", "PBEsol": -6.279, "r²SCAN+rVV10": -4.873, "RPBE": -4.926}, {"member": "Ru", "PBEsol": -7.469, "r²SCAN+rVV10": -6.135, "RPBE": -5.893}, {"member": "W", "PBEsol": -7.724, "r²SCAN+rVV10": -6.553, "RPBE": -6.336}], "agreement": {"margin": 0.02, "all methods": {"on_each_member's_sign": {"agree": 5, "disagree": 0}, "on_each_pair's_order": {"agree": 10, "disagree": 0}}, "r²SCAN+rVV10 against PBEsol": {"on_each_member's_sign": {"agree": 5, "disagree": 0}, "on_each_pair's_order": {"agree": 10, "disagree": 0}, "mean_difference": 1.04, "mean_absolute_difference_as_percent_of_the_mean_size": 16.9, "mean_absolute_difference_in_changes_between_members_as_percent_of_their_mean_size": 28.5}, "RPBE against PBEsol": {"on_each_member's_sign": {"agree": 5, "disagree": 0}, "on_each_pair's_order": {"agree": 10, "disagree": 0}, "mean_difference": 1.31, "mean_absolute_difference_as_percent_of_the_mean_size": 21.3, "mean_absolute_difference_in_changes_between_members_as_percent_of_their_mean_size": 15.1}}}]}